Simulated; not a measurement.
{"formula": "Fe2CoIr3", "space_group": "Cmmm", "property": "altermagnetism and spin splitting", "method": {"name": "r²SCAN", "program": "dft", "known_error": "Its classing of a given order agreed with a second analysis for all 137 antiferromagnets in our tests, so it is as sure as the calculated order and structure."}, "notes": ["These values belong to the calculated collinear order, which may well not be the real one, and another order would have others.", "The values leave out spin–orbit coupling.", "The remaining notes are on the crystal's structure and ground state.", "r²SCAN puts the magnetic metals Cr, Fe and Co too low in energy beside many of their compounds, so one that has been made can seem unstable, most of all where that element is among its competing phases.", "r²SCAN can give a metal moments that are too large, or that the real one lacks, and can choose the wrong order."], "caution": "The crystal's structure or ground state is in some doubt; see the notes after the results.", "structure": {"cell": {"a": 4.228, "b": 12.681, "c": 5.915}, "sites": [["Fe", "2a", 0, 0, 0], ["Fe", "2d", 0, 0, 0.5], ["Fe", "4i", 0, 0.3335, 0], ["Co", "4j", 0, 0.3331, 0.5], ["Ir", "4l", 0, 0.5, 0.2506], ["Ir", "8n", 0, 0.167, 0.2513]], "relaxed_in": "r²SCAN", "starting_structure": "a calculated one from the Alexandria database"}, "values": {"is_altermagnet": false, "largest_spin_moment_within_a_sphere_μB": 3.34}, "ground_state": {"method": "r²SCAN", "program": "dft", "energy_above_hull_meV_per_atom": 79, "magnetic_order": "antiferromagnetic"}, "notes_on_the_results": {"notes": ["In the calculated order, spins are opposed in all of the Co–Fe3 pairs at 2.96 Å and in all of the Fe1–Fe2 pairs at 2.96 Å. An element's sites are numbered as they come in the structure. The real crystal's pattern can be another.", "It isn't an altermagnet, since a translation takes one spin's atoms to the other's, which makes the two spins' bands the same at every k-point. None of the orders that were searched is one.", "The remaining notes are on the crystal's structure and ground state.", "The crystal's relaxation moved far from the starting structure."]}}